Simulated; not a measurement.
{"formula": "K4Sc3US8", "space_group": "R-3m", "property": "Bader charges", "method": {"name": "r²SCAN, with Bader's analysis of the density", "program": "our DFT code", "known_error": "In our tests on over 100 crystals, our DFT code's and VASP's mean charges of an element differed by 0.01 e in the median, and by about 0.3 e at most, in perchlorates, where our DFT code's match a calculation with all the electrons."}, "notes": ["A Bader charge is not an oxidation state: in a salt it's usually smaller, and in an alloy it also counts how the atoms share the space.", "Our own script averages the atoms' charges, and gives any maximum of the density on a bond between two like atoms of a non-metal or metalloid to those atoms.", "Electrons between the atoms, as in an electride, count as an atom's unless the density has a maximum there.", "The values leave out spin–orbit coupling.", "The remaining notes are on the crystal's structure and ground state.", "A partly filled 5f shell has several states in r²SCAN, and a calculation can end in one that is up to 0.1 eV per atom above the lowest, with another gap and another ranking of the magnetic orders.", "The ground state's moments on uranium are the spins alone, without the orbital moments that spin–orbit coupling brings. The real moments on uranium, and their order, may be quite different, or they may vanish.", "r²SCAN puts the filled 5f levels of uranium too high and the empty ones too low, which can close a gap, and then makes its magnetic order unreliable.", "r²SCAN can give a metal moments that are too large, or that the real one lacks, and can choose the wrong order."], "caution": "The crystal's structure or ground state is in some doubt; see the notes after the results.", "values": {"mean_charges_e": {"K": 0.8, "Sc": 1.87, "U": 1.99, "S": -1.35}, "mean_basin_volumes_Å3": {"K": 20.6, "Sc": 10.6, "U": 20.4, "S": 31.3}}, "structure": {"cell": {"a": 7.814, "c": 21.868}, "sites": [["K", "3a", 0, 0, 0], ["K", "9e", 0.5, 0, 0], ["Sc", "9d", 0.5, 0, 0.5], ["U", "3b", 0, 0, 0.5], ["S", "6c", 0, 0, 0.2307], ["S", "18h", 0.1595, 0.8405, 0.1007]], "relaxed_in": "r²SCAN", "starting_structure": "a calculated one from the Alexandria database"}, "ground_state": {"method": "r²SCAN", "program": "our DFT code", "energy_above_hull_meV_per_atom": 18, "magnetic_order": "ferromagnetic", "kind_of_order_is_decided_in_this_method": false}, "notes_on_the_results": {"notes": ["The remaining notes are on the crystal's structure and ground state.", "The magnetic order is undecided, since the lowest states are too close to rank with confidence.", "The ground state's bands, in r²SCAN, touch or overlap only slightly, and that functional can close a real gap.", "Spin–orbit coupling takes the ground state's density of states at the Fermi level from 0.08 to 0.10 per eV per atom."]}, "run_times": {"this_property": ["Our DFT code, r²SCAN single point with Bader charges (16 atoms, 784 k-points, spin-polarised): 56 s on 16 vCPUs (AMD EPYC)."]}}